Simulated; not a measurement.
{"formula": "Zr4CSe5", "space_group": "C2/m", "property": "optical response and colour of a metal", "method": {"name": "r²SCAN", "program": "dft", "known_error": "In our tests on 21 metals, its reflectance near 633 nm missed the measured one by 4 percentage points in the median, but by 19 to 28 in copper, TiN and AuAl₂, and in an earlier test by 38 in VN."}, "notes": ["The spectrum is that of independent particles, without local fields or spin–orbit coupling. The free electrons' damping isn't calculated, but taken as 0.1 eV. The transitions between bands are smeared by 0.1 eV, and their lifetimes, which would smooth peaks and dips, are left out.", "A reflectance is a flat surface's at normal incidence, and the colour is that of its mirror reflection in daylight. They and ε are means over polarisations. The film is free-standing and has that mean ε, and the sunlight is AM1.5G. The sphere is far smaller than the wavelength, and a value for a range is a mean over photon energy. The dip is the lowest clear local minimum from 390 to 750 nm, and its place is only rough.", "The lowest plasmon is taken as the first energy at which ε₁ rises through zero with an ε₂ under 2, or under 5 if that zero is sharp. The strongest peak of energy loss can lie far higher."], "values": {"unscreened_plasma_energy_of_free_electrons_eV": 2.69, "least_unscreened_plasma_energy_over_polarisations_eV": 1.56, "polarisation_of_plasmon_and_onset": "in the direction in which the crystal conducts best", "lowest_plasmon_eV": 0.94, "interband_onset_eV": null, "width_of_clear_window_above_plasmon_eV": 0.0, "reflectance_percent": {"450 nm": 36, "550 nm": 44, "633 nm": 38, "650 nm": 37}, "permittivity_at_633_nm": {"ε1": 12, "ε2": 9.5}, "dip_in_reflectance": {"wavelength_nm": 740, "reflectance_percent": 33}, "interband_ε2": {"0.5 eV": 7.3, "0.75 eV": 1.4, "1 eV": 2.8, "1.25 eV": 9.7, "1.5 eV": 8.8, "2 eV": 10, "3 eV": 7.4, "5 eV": 10}, "colour_CIELAB": {"L*": 71, "a*": -7, "b*": 7, "C*": 10}, "sunlight_absorbed_by_an_opaque_piece_percent": 62, "daylight_through_a_10_nm_film_percent": 32, "width_of_hyperbolic_range_eV": 0.24, "absorption_of_a_small_sphere_in_water_um2_per_um3": {"400 to 700 nm": 15, "700 to 1350 nm": 5.1}, "mean_interband_ε2_from_800_to_2500_nm": 5.4}, "structure": {"cell": {"a": 16.272, "b": 3.637, "c": 7.445, "beta": 102.38}, "sites": [["Zr", "4i", 0.1474, 0, 0.073], ["Zr", "4i", 0.4993, 0, 0.2192], ["C", "2a", 0, 0, 0], ["Se", "2c", 0, 0, 0.5], ["Se", "4i", 0.33, 0, 0.1794], ["Se", "4i", 0.335, 0, 0.6639]], "relaxed_in": "r²SCAN", "starting_structure": "a calculated one from the Alexandria database"}, "ground_state": {"method": "r²SCAN", "program": "dft", "energy_above_hull_meV_per_atom": 60, "magnetic_order": "none"}, "notes_on_the_results": {"notes": ["The free electrons' plasma energy is 2.69 eV (3.9 along b, 2.1 at 29° from c and 1.6 at 42° from a). The plasmon is given for light polarised in the direction in which the crystal conducts best. With the transitions between bands, the lowest plasmon lies at 0.94 eV, where that polarisation's ε₁ rises through zero and ε₂, with the free electrons' part, is 4.0. With such a loss a zero counts only if its width is under a fifth of its energy, and this one's width is 0.16 eV, which depends on the assumed damping.", "Up to 8 eV, the mean ε₂ of the transitions between bands has local peaks of 10 at 1.4 eV, 15 at 2.3 eV and 10 at 5.1 eV. For light polarised in the direction in which the crystal conducts best, the ε₂ of the transitions between bands is already over 1 at 0.3 eV, the lowest energy that is looked at, so no onset is given. It is over 1 at the plasmon, so no clear window, in which it would stay under 1, opens there.", "At 633 nm, depending on the polarisation, the reflectance runs from 37 to 41%, a contrast of 4 points.", "Between 0.5 and 5 eV, a small sphere of it in water absorbs with its most prominent peak at 0.88 eV, where its cross-section for each volume is 8.9 μm² per μm³ and ε is −3.4 + 3.8i for the polarisation that absorbs most. By 5 eV that cross-section has risen further, to 31. The sphere's plasmon needs ε₁ near −3.5 and a small ε₂.", "From 0.63 eV to 0.87 eV the crystal is hyperbolic: ε₁ is negative for one polarisation and positive for another, and in both larger in size than ε₂. The loss matters least at 0.72 eV, where ε is −15 + 5.6i along b and 6.8 + 2.3i at 40° from c. Its lower end is set by the positive ε₁, and just beyond it ε is 3.7 + 4.0i at 29° from c. Its upper end is set by the negative ε₁, and just beyond it ε is −3.4 + 3.8i along b."]}, "run_times": {"this_property": ["r²SCAN single point with independent-particle optics (10 atoms, 288 k-points, 144-point k-mesh for the optics, 149 bands, k·p interpolation between the k-points): 41 s on 16 vCPUs (AMD EPYC)."]}}